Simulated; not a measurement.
{"step": "MoCl* → Mo* + Cl*", "face": "Mo(321)", "about": "Part of a network of reactions for the thermal atomic layer deposition of Mo on itself. The slab was cut from the crystal at rev-vdW-DF2's lattice (a = 3.149 Å), and is 8.2 Å thick, with its lowest 45% of atoms held. It has narrow (110) terraces, between close-packed steps. In rev-vdW-DF2's tests of this slab with Cl, CO and an adatom, a finer k-mesh than the energies' moved an energy of adsorption by up to 0.02 eV (0.9%), a wider cell (where the site was the same) by 0.010 eV (0.5%), and more held layers by 0.007 eV (0.4%), where the percentages are of those energies' mean size.", "method": "Plane-wave PAW DFT in our DFT code. rev-vdW-DF2 made the structures and vibrations, from starts that learned potentials proposed, and r²SCAN+rVV10, optB88-vdW and RPBE are single points on those structures. optB88-vdW is close kin to rev-vdW-DF2, so their agreement shows little, and RPBE has no dispersion, so it binds large fragments too weakly. A star marks what is adsorbed. Each fragment is alone in its cell on a clean face, where a film that grows is crowded and rough. Energies are electronic, with no zero-point energy unless they say so. The slab is Mo66, with its lowest 30 atoms held, in a cell of 1.11 nm² by 22.5 Å, with a dipole correction. Its k-mesh is 2×2 shifted for structures and 3×3 for energies, which are extrapolated from a Gaussian smearing of 0.2 eV. Each energy had a search for lower electronic states. rev-vdW-DF2's also tested for a magnet, and the other methods have spin only where it found one. Wavenumbers are with the slab held still, so by the reduced mass the stretch of a bond to one of its atoms is too low, by up to about half where that atom is much the lighter. Reactants and products are each at their lowest found, and apart, from runs that aren't among those timed here. Atoms count as bonded within 1.22 times the sum of their covalent radii plus 0.1 Å, and hollows of different stacking aren't told apart.", "search": "The learned potential PET-MAD began 18 scans and 40 guesses with the bonds half made, and refined the lowest, which it also tried at 24 other places. Another learned potential climbed from 32 copies of the lowest tops. DFT tried 3 of the lowest paths, and a lower one may exist. Moves between sites and conformers are taken to be faster than the step. One calculator jumped between all these structures, which is the likely cause of any warning on its trajectory's energy.", "known_errors": ["Against 15 barriers of small molecules on Ru, Rh, Ir and NiAl, derived from measurements (three are those of functionals that match molecular beams, one of them RPBE), the mean absolute error was 0.41 eV (46% of the mean size) in rev-vdW-DF2, 0.50 (55%) in r²SCAN+rVV10, 0.35 (39%) in optB88-vdW and 0.16 (18%) in RPBE. On average rev-vdW-DF2 put the 7 from the gas 0.56 eV (77%) too low, the 5 splittings on the surface 0.29 eV (31%) too low and the 3 recombinations 0.28 eV (22%) too high. In rev-vdW-DF2, 29 differences between them of over 0.2 eV (0.87 on average) were 58% off, and 86% had the right sign. So rev-vdW-DF2 missed our pass mark (0.2 eV and 25%, with differences under 50% off and 85% right in sign). RPBE met it. Trends between faces are barely tested. No measured case had a halogen, a precursor or a large ligand, or was on Mo or a silicide.", "In all 26 whole reactions that were checked against tabulated enthalpies (of metal halides, carbonyls and RuO₄), all four methods put the way from the gaseous precursor to the film too far uphill, by a mean 1.6 to 1.9 eV a molecule (47% to 57% of the mean size). Their spread doesn't show this error, and how it's shared among the steps is unknown.", "A random 162 steps were searched again on PET-MAD alone, about three times as hard and from another seed. In rev-vdW-DF2 its top was over 0.1 eV lower (about 14% of a typical barrier) in 24, and that much higher in 11. Only 10 of the lower ones were converged saddles that lead to the products, and those were at most 0.5 eV lower.", "As a test of the program alone, VASP made r²SCAN+rVV10 single points on the same structures for 1099 steps of smaller fragments without spin. Its barriers differed from our DFT code's by a mean 0.004 eV (0.6% of their mean size), and by at most 0.03."], "outcome": "The top is a saddle that was converged on DFT's forces, with a negative curvature along its mode. DFT relaxations from its two sides gave the structures before and after it. Those could stop at 0.05 eV/Å, so either may be a shelf and no true minimum.", "top_above_the_reactants_eV": {"rev-vdW-DF2": 0.25, "r²SCAN+rVV10": 0.3, "optB88-vdW": 0.22, "RPBE": 0.24, "range": "0.08 eV, 32% of their mean size (0.08 eV without RPBE)"}, "reaction_energy_eV": {"rev-vdW-DF2": -0.07, "r²SCAN+rVV10": -0.05, "optB88-vdW": -0.1, "RPBE": -0.13, "range": "0.08 eV, of values near zero (0.05 eV without RPBE)", "signs": "agree"}, "rates": {"about": "By transition-state theory, at kT/h over the highest in free energy of the top and the two sides, with no tunnelling, diffusion or count of equivalent paths. Where two fragments meet, a constant is per site, and is to be multiplied by both coverages. The adsorbate's atoms vibrate harmonically on a rigid slab, with imaginary modes and those under 50 cm⁻¹ raised to that, which understates the entropy of what is loosely bound.", "°C": [200, 300, 400], "forward": {"rev-vdW-DF2_zero_point_change_to_the_top_eV": -0.01, "rev-vdW-DF2_prefactor_over_the_top_at_300_°C_per_s": "5.8e+12", "log10_rate_constant_per_s": {"rev-vdW-DF2": [10.2, 10.7, 11.0], "r²SCAN+rVV10": [9.7, 10.2, 10.6], "optB88-vdW": [10.5, 10.9, 11.2], "RPBE": [10.3, 10.8, 11.1], "range": [0.8, 0.7, 0.6], "range_without_RPBE": [0.8, 0.7, 0.6]}}, "backward": {"rev-vdW-DF2_zero_point_change_to_the_top_eV": -0.01, "rev-vdW-DF2_prefactor_over_the_top_at_300_°C_per_s": "3.3e+12", "log10_rate_constant_per_s": {"rev-vdW-DF2": [9.2, 9.8, 10.2], "r²SCAN+rVV10": [8.9, 9.5, 10.0], "optB88-vdW": [9.3, 9.8, 10.3], "RPBE": [8.7, 9.4, 9.8], "range": [0.6, 0.4, 0.5], "range_without_RPBE": [0.4, 0.3, 0.3]}}}, "in_rev-vdW-DF2": {"apart": {"MoCl*": "Mo to 6 Mo; Cl to 2 Mo", "Mo*": "Mo to 6 Mo", "Cl*": "Cl to 2 Mo"}, "along_the_path": {"before": {"eV_against_the_top_on_the_structures_mesh": -0.11, "parting_Mo1–Cl2_Å": 2.48, "bonded": "Mo to 6 Mo; Cl to 1 Mo"}, "top": {"eV_against_the_top_on_the_structures_mesh": 0.0, "parting_Mo1–Cl2_Å": 2.88, "bonded": "Mo to 6 Mo; Cl to 1 Mo"}, "after": {"eV_against_the_top_on_the_structures_mesh": -0.3, "parting_Mo1–Cl2_Å": 4.03, "bonded": "Mo to 6 Mo; Cl to 2 Mo"}}, "at_the_top": {"bonds_to_the_slab_Å": {"Mo1–Mo(s)": [2.38, 2.68, 2.69, 2.85, 2.91, 3.06], "Cl2–Mo(s)": [2.43]}, "own_bonds_Å": {"Mo1–Cl2": 2.88}, "bader_charge_e": -0.58, "bader_charges_e": {"Mo1": 0.05, "Cl2": -0.63}, "work_function_eV": {"clean": 4.45, "with_it": 4.57}, "d_band_centre_of_the_bonded_atoms_when_clean_eV": -0.2, "largest_move_of_a_slab_atom_Å": 0.11, "wavenumbers_cm-1": "97i 70 96 100 212 253", "structure_Å": "Mo1 0.00 0.00 0.72; Cl2 -2.48 0.74 2.00; Mo(s) -0.73 0.13 -1.54; Mo(s) 1.33 -1.76 -1.41; Mo(s) 2.23 0.64 -0.65; Mo(s) 0.25 2.54 -0.69; Mo(s) -2.67 -0.71 0.06; Mo(s) -0.68 -2.50 0.03"}}, "run_times": ["a search for a fragment's poses with the learned potential PET-MAD (68 atoms): 179 s on 16 vCPUs (AMD EPYC).", "a search for a step's saddles with the learned potential PET-MAD (68 atoms): 320 s on 16 vCPUs (AMD EPYC).", "rev-vdW-DF2 search for a saddle and its ends in our DFT code, with the learned potential PET-MAD choosing the steps, 2 runs (68 atoms): 573 to 1,717 s each on 16 vCPUs (AMD EPYC).", "rev-vdW-DF2 relaxation of a slab in our DFT code (66 atoms): 29 s on 16 vCPUs (AMD EPYC).", "rev-vdW-DF2 single point on a slab in our DFT code, with a search for lower electronic states, 3 runs (66 to 68 atoms): 15 to 446 s each on 16 vCPUs (AMD EPYC).", "r²SCAN+rVV10 single point on a slab in our DFT code, with a search for lower electronic states, 2 runs (66 to 68 atoms): 109 to 173 s each on 16 vCPUs (AMD EPYC).", "optB88-vdW single point on a slab in our DFT code, with a search for lower electronic states, 2 runs (66 to 68 atoms): 31 to 59 s each on 16 vCPUs (AMD EPYC).", "RPBE single point on a slab in our DFT code, with a search for lower electronic states, 2 runs (66 to 68 atoms): 29 to 51 s each on 16 vCPUs (AMD EPYC).", "searches for saddles and their ends with a learned potential, and not DFT (68 atoms): 6 s on one shared H100.", "rev-vdW-DF2 force constants of an adsorbate by finite differences in our DFT code (68 atoms): 206 s on 16 vCPUs (AMD EPYC)."]}